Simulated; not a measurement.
{"formula": "GaAlTeS", "space_group": "P3m1", "property": "band gap under pressure", "method": {"name": "r²SCAN+rVV10, from cells of slightly less and more volume with the shape and atoms relaxed, at 0 K", "program": "dft", "known_error": "In our tests of r²SCAN on nine mostly stiff crystals without moments, the gap's dE/d ln V was on average 1.0 eV from the measured one and its dE/dP 7 meV per GPa, though a soft crystal's error per GPa can be many times that."}, "notes": ["Its molecules, chains or layers are only weakly bound to one another, so the modulus, and any slope per GPa, is rough.", "The slopes leave out spin–orbit coupling, which can change them.", "The remaining notes are on the crystal's structure and ground state.", "The gap in r²SCAN+rVV10 is typically 20 to 30% too narrow, by our tests.", "With spin–orbit coupling a gap in r²SCAN+rVV10 is usually too narrow, so it needn't be nearer the real one than the gap without."], "caution": "Some of these results are doubtful; see the notes after them.", "values": {"gap_slope_with_pressure_meV_per_GPa": -123, "gap_slope_with_log_volume_eV": 2.91, "least_direct_gap_slope_with_log_volume_eV": -0.14, "hydrostatic_bulk_modulus_GPa": 23.6}, "structure": {"cell": {"a": 3.842, "c": 8.163}, "sites": [["Ga", "1a", 0, 0, 0], ["Al", "1a", 0, 0, 0.3016], ["Te", "1b", "1/3", "2/3", 0.8325], ["S", "1c", "2/3", "1/3", 0.4104]], "relaxed_in": "r²SCAN+rVV10", "starting_structure": "a calculated one from the Alexandria database"}, "ground_state": {"method": "r²SCAN+rVV10", "program": "dft", "energy_above_hull_meV_per_atom": 107, "band_gap_eV": 1.26, "band_gap_with_spin_orbit_eV": 0.97, "magnetic_order": "none"}, "notes_on_the_results": {"notes": ["With 2% less and more volume (steps of 0.02 in ln V), and the shape and atoms relaxed, the pressure changes by +0.53 and −0.41 GPa, which is a bulk modulus of 23.6 GPa. Each 1% of volume changes a by 0.12% and c by 0.76%.", "The r²SCAN+rVV10 gap changes by −59 meV when squeezed and by +58 meV when stretched, so dE/d ln V is 2.91 eV and dE/dP is −123.3 meV per GPa.", "The least direct gap changes by +5 meV when squeezed and by −1 meV when stretched, so its dE/d ln V is −0.14 eV and its dE/dP is 5.8 meV per GPa. The two sides differ, so that slope is rough.", "A slope of under 1 eV in the volume is within the method's error, so even its sign is unsure."]}, "run_times": {"this_property": ["r²SCAN+rVV10 relaxation in a fixed cell, 5 runs (4 atoms, 450 k-points): from 5 s (1 step) to 12 s (6 steps) on 4 vCPUs (AMD EPYC), summing to 41 s.", "r²SCAN+rVV10 single point with band energies, 3 runs (4 atoms, 108 k-points): from 4 s (bands at 52 k-points) to 6 s (bands at 51 k-points) on 4 vCPUs (AMD EPYC), summing to 14 s.", "Together these used 3.7 vCPU-minutes."]}}